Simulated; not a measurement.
{"formula": "Ba2ScTiS6", "space_group": "R-3m", "property": "plasma frequency and Fermi velocity", "method": {"name": "r²SCAN", "program": "The DFT code and BoltzTraP2 26.3.1", "known_error": "In our tests on 28 metals, its plasma frequencies missed the measured ones by 13% in the median and were mostly too high, most of all in the magnets Fe and FeSn, at 1.7 and 2.6 times the measured."}, "notes": ["BoltzTraP2 interpolated the bands from 58 irreducible k-points. The sums over the Fermi surface are at 300 K, without spin–orbit coupling. The plasma frequency is Drude's, unscreened. All electrons are taken to have one mean free path λ, which isn't calculated. Correlations that make electrons heavier are left out."], "values": {"plasma_frequency_eV": 1.8, "rms_fermi_velocity_1e5_m_per_s": 2.38, "resistivity_times_mean_free_path_1e-16_ohm_m2": 37.4, "lowest_plasma_frequency_eV": 1.33, "highest_plasma_frequency_eV": 2.0, "resistivity_times_mean_free_path_along_best_axis_1e-16_ohm_m2": 30.8, "resistivity_times_mean_free_path_along_worst_axis_1e-16_ohm_m2": 65.4}, "structure": {"cell": {"a": 6.873, "c": 35.15}, "sites": [["Ba", "6c", 0, 0, 0.124], ["Ba", "6c", 0, 0, 0.2895], ["Sc", "3a", 0, 0, 0], ["Sc", "3b", 0, 0, 0.5], ["Ti", "6c", 0, 0, 0.4131], ["S", "18h", 0.1641, 0.8359, 0.6248], ["S", "18h", 0.1661, 0.8339, 0.4551]], "relaxed_in": "r²SCAN", "starting_structure": "a calculated one from the Alexandria database"}, "ground_state": {"method": "r²SCAN", "program": "dft", "energy_above_hull_meV_per_atom": 104, "magnetic_order": "none"}, "notes_on_the_results": {"notes": ["The plasma frequency is 2.00 eV in the ab plane and 1.33 along c, with a root mean square of 1.80. On their own k-mesh, these sums have 0.53 states per eV and atom at the Fermi level.", "The resistivity times λ is 30.8 × 10⁻¹⁶ Ω m² in the ab plane and 65.4 along c, with a harmonic mean of 37.4."]}, "run_times": {"this_property": ["r²SCAN single point with band energies, 3 runs (20 atoms, 108 k-points): from 13 s (bands at 28 k-points) to 86 s (bands at 320 k-points) on 16 vCPUs (Intel Xeon), summing to 1.9 min.", "BoltzTraP2, band interpolation and Boltzmann transport, 2 runs (20 atoms, 10 bands): 2 s (28 irreducible k-points) and 2 s (58 irreducible k-points) on 4 vCPUs (AMD EPYC).", "Together these used 30 vCPU-minutes."]}}